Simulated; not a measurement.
{"formula": "Ni4GeSi", "space_group": "Pnma", "property": "relaxed structure and formation energy", "method": {"name": "r²SCAN", "program": "dft", "known_error": "On alloys and other crystals with few anions or none in our tests, it missed measured formation enthalpies by 0.05 eV per atom and volumes by 1.5% on average. Its competing phases and elements may have used any of our builds. Put on one zero, their energies agreed within 0.13 meV per atom in nine of ten, but about one magnetic run in fifty ended in another state."}, "notes": ["A learned potential took the relaxation's first steps, and DFT finished it. No distortion of lower symmetry was looked for, except any that an order of spins or orbitals brings, so the crystal may be unstable against one.", "The hull is built from a list of measured and predicted phases of these elements, in the same method. Most of those were relaxed by a learned potential and then loosely by DFT, which in a few left the potential's cell as it was.", "In our tests the cohesive energies of 22 transition metals missed by 0.4 eV per atom on average, and a compound carries its elements' errors in proportion.", "The states at the Fermi level are averaged over about 0.1 eV.", "A label such as Ni1 counts that element's sites, in the structure's order.", "The formation energy is relative to ferromagnetic fcc Ni, diamond Ge and diamond Si.", "Our list of phases has no other structure of this formula, so none was compared."], "values": {"formation_energy_eV_per_atom": -0.396, "energy_above_hull_meV_per_atom": 9, "cohesive_energy_eV_per_atom": 4.92, "band_gap_eV": 0.0, "states_at_fermi_level_per_eV_per_atom": 0.22, "unenhanced_sommerfeld_coefficient_mJ_per_K2_per_mol_of_atoms": 0.51, "density_g_per_cm3": 8.1, "volume_Å3_per_atom": 11.47, "magnetic_order": "none", "dimensions_of_bonding": 3, "is_polar": false, "nearest_neighbours_Å": {"Ni–Si": 2.25, "Ni–Ge": 2.27}, "neighbours": {"Ni1": "3 Si (2 at 2.26 and 1 at 2.31 Å), 1 Ge at 2.27 Å and 8 Ni at 2.46 to 2.80 Å [distorted cuboctahedron]", "Ni2": "1 Si at 2.40 Å, 4 Ge (2 at 2.46 and 2 at 2.50 Å) and 6 Ni (2 at 2.59, 2 at 2.63 and 2 at 2.73 Å)", "Ni3": "3 Si (1 at 2.33 and 2 at 2.34 Å), 2 Ge at 2.61 Å and 7 Ni (2 at 2.67, 4 at 2.72 and 1 at 2.80 Å)", "Ni4": "2 Si at 2.25 Å, 2 Ge at 2.29 and 2.33 Å and 7 Ni (2 at 2.63, 3 at 2.67 and 2 at 2.73 Å)", "Ge": "9 Ni at 2.27 to 2.61 Å", "Si": "9 Ni at 2.25 to 2.40 Å"}, "shortest_distances_of_other_pairs_Å": {"Ge–Ge": 3.23, "Si–Si": 3.23, "Ge–Si": 3.47}, "lowest_mixture_of_other_formulas": [{"formula": "Ni6Ge2Si", "space_group": "P-62m", "share_of_atoms": 0.75, "formation_energy_eV_per_atom": -0.363, "structure_is_from": "OQMD"}, {"formula": "Ni2Si", "space_group": "Pnma", "share_of_atoms": 0.25, "formation_energy_eV_per_atom": -0.529, "structure_is_from": "the Materials Project"}], "energy_above_that_mixture_meV_per_atom": 9}, "structure": {"cell": {"a": 6.077, "b": 3.227, "c": 14.033}, "sites": [["Ni", "4c", 0.0062, 0.25, 0.0662], ["Ni", "4c", 0.0605, 0.25, 0.7921], ["Ni", "4c", 0.1352, 0.25, 0.5516], ["Ni", "4c", 0.119, 0.25, 0.3445], ["Ge", "4c", 0.2501, 0.25, 0.1887], ["Si", "4c", 0.2529, 0.25, 0.9413]], "relaxed_in": "r²SCAN", "before_relaxation": {"source": "a calculated one from the Alexandria database", "space_group": "Pnma", "cell": {"a": 6.368, "b": 2.929, "c": 14.99}, "sites": [["Ni", "4c", 0.0305, 0.25, 0.0667], ["Ni", "4c", 0.0536, 0.25, 0.796], ["Ni", "4c", 0.1187, 0.25, 0.555], ["Ni", "4c", 0.1231, 0.25, 0.337], ["Ge", "4c", 0.2606, 0.25, 0.1883], ["Si", "4c", 0.2495, 0.25, 0.9419]]}}, "notes_on_the_results": {"notes": ["No lower state came from starting with parallel spins."]}, "run_times": {"relaxation_and_ground_state": ["The learned potential PET-OMat, first guess at the structure, which DFT may not use (24 atoms): 10 s on 4 vCPUs (Intel Xeon).", "r²SCAN single point, 2 runs (24 atoms): 39 s (120 k-points, light settings) and 43 s (36 k-points, spin-polarised) on 4 vCPUs (Intel Xeon).", "r²SCAN single point, 3 runs (24 atoms): from 19 s (120 k-points, spin-polarised, light settings) to 37 s (312 k-points) on 16 vCPUs (Intel Xeon), summing to 84 s.", "r²SCAN relaxation, 3 runs (24 atoms): from 41 s (312 k-points, 6 steps) to 81 s (144 k-points, 12 steps) on 16 vCPUs (Intel Xeon), summing to 2.8 min.", "r²SCAN single point with band energies (24 atoms, 160 k-points, bands at 174 k-points): 37 s on 16 vCPUs (Intel Xeon).", "Together these used 84 vCPU-minutes."]}}